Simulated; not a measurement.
{"subject": "Diffusion of S in place of Sc, with one Sc vacancy, along the Σ3 (112)[1-10] symmetric tilt boundary of Al3Sc (L12)", "series": ["Vacancies, alone or with a guest, diffusing along the Σ3 (112)[1-10] symmetric tilt boundary of Al3Sc (L12), in which the moving element changes", "Diffusion of S in place of Sc, with one Sc vacancy, along grain boundaries of Al3Sc (L12), in which the boundary changes"], "method": "Plane-wave PAW r²SCAN, at a cutoff of 330 eV, with no spin–orbit coupling, zero-point energy, tunnelling or entropy. The periodic cell has 240 sites and one defect, 13.6 Å from its images. Its size is fixed, as are the atoms at its second boundary, 12.8 Å away. The perfect crystal's cell has 108 sites, and meshes that are about as dense. A learned potential proposed the defect's forms and the hops between them, some of several atoms at once, within about 4.5 Å of the boundary. An optimiser of ours then relaxed on r²SCAN's forces the forms that might be lowest, and the forms and saddles of the lowest routes, aiming at 0.03 eV/Å, on 2 k-points and with a Gaussian smearing of 0.25 eV. Those runs had no spin. It passed by those of the host's hops that the potential, corrected by the case's DFT results, put about 0.3 eV or more under their route's top. Hops in which atoms pass from site to site in a ring round the cell, or that take an antisite about half its width from the rest of the defect, were left out. Each relaxed hop was traced from end to end, in steps that move no atom by more than about 1 Å, so a short one may have no points but its ends and its top. No frequencies were calculated. Each energy is a single point on 15 k-points, with a search for lower electronic states, extrapolated from a smearing of 0.15 eV. There the program solves a few k-points and interpolates to the rest, and the search's trials take a coarser mesh. The other methods are such single points on r²SCAN's deciding structures, on 15 k-points, scaled to their own volume of Al3Sc: PBEsol (300 eV, lengths × 0.9961) and RPBE (300 eV, lengths × 1.0128). Lengths, charges and moments are r²SCAN's. A route is a chain of hops that carries S on without end, at least partly along the named direction, and its migration barrier is its highest point over that defect's lowest form. A guest and its vacancy or extra atom travel together, within about half the cell's width, so routes on which they part are left out. Of the host's atoms only Sc was sent from site to site, so forms and routes with antisites weren't sought, though any that turned up count. They could raise or lower the barrier. Each migration barrier counts from the lowest state in its own cell, so where the boundary binds the mover it can have a higher one than the crystal and still carry more.", "known_errors": "In random cases without a gap, a second search, twice as hard and on another potential, changed the easiest direction's value by 0.03 eV on average (2% of the mean value), and by over 0.1 eV in 4 of 32, and the other direction's by 0.02 eV on average (1% of the mean value), and by over 0.1 eV in 3 of 32. In tests, mostly of metals' grain boundaries, a new search in a cell of about twice the area changed the easiest direction's value by 0.15 eV on average (8% of the mean value), and by over 0.1 eV in 7 of 12, and the other direction's by 0.13 eV on average (6% of the mean value), and by over 0.1 eV in 3 of 11. One ordered boundary or interface at 0 K isn't a real one, which is more disordered and has many routes. ", "lab_check": "Too few measurements could be compared to pass or fail our migration barriers in conducting compounds. The mean error of r²SCAN was 1.56 eV for 3 loosely measured activation energies of guests in films of TiN (205% of their size, with all of ours too high). Such measurements disagree widely, and a film may have open gaps between its grains.", "clean_boundary": {"method": "r²SCAN", "crystal": "L12", "sigma": 3, "disorientation_deg": 60.0, "energy_J_m2": 0.94, "excess_volume_A": 0.29, "roomiest_hole_radius_A": 2.17, "roomiest_hole_radius_in_the_bulk_A": 2.04, "repeat_in_coincidence_cells": 2, "found_by": "A search of 9,263 trials on interatomic potentials, ranked by the learned PET-MAD, varied the grains' slide, the boundary's number of atoms and its repeat, at the crystal's composition. r²SCAN relaxed the lowest candidates, and this is the lowest of those that ended soundly, or the simplest that ties with it. Another form lies within 3% of its energy.", "parted_faces": "That work of separation is to the faces that its cut leaves. "}, "doubts": ["At the boundary a lone Sc vacancy's lowest route passes through antisites in r²SCAN. Those weren't sought systematically beside the guest, so the guest's barrier may be too high, and its values don't compare with that vacancy's.", "Some of these results are doubtful; see the notes after them."], "in_the_perfect_crystal": [{"defect": "S in place of Sc, with one Sc vacancy", "searched": {"PET-MAD": {"starts": 15, "forms": 45, "paths": 230}, "r²SCAN": {"forms": 9, "paths": 6, "further_tops_looked_at": 7}}, "forms": [{"form": "A", "S": {"neighbours_A": {"Al": [2.33, 2.33, 2.33, 2.34]}, "next_atom_beyond_those_A": 3.15, "Voronoi_volume_A3": 17.6, "from_the_nearest_Sc_site_A": 1.25, "Bader_charge_e": -2.04}, "emptiest_Sc_site_before_it_was_emptied": {"neighbours_A": {"Al": [2.89, 2.89, 2.89, 2.89, 2.89, 2.89, 2.89, 2.89, 2.89, 2.89, 2.89, 2.89]}, "next_atom_beyond_those_A": 4.09, "Voronoi_volume_A3": 17.1}, "nearest_atom_to_that_site_now_A": 2.82, "S_to_that_A": 2.84, "over_the_lowest_form_eV": {"r²SCAN": 0.0}}, {"form": "B", "S": {"neighbours_A": {"Al": [2.34, 2.34, 2.39, 2.46]}, "next_atom_beyond_those_A": 2.76, "Voronoi_volume_A3": 16.8, "from_the_nearest_Sc_site_A": 1.33, "Bader_charge_e": -2.02}, "emptiest_Sc_site_before_it_was_emptied": {"neighbours_A": {"Al": [2.89, 2.89, 2.89, 2.89, 2.89, 2.89, 2.89, 2.89, 2.89, 2.89, 2.89, 2.89]}, "next_atom_beyond_those_A": 4.09, "Voronoi_volume_A3": 17.1}, "nearest_atom_to_that_site_now_A": 2.46, "S_to_that_A": 4.76, "over_the_lowest_form_eV": {"r²SCAN": 0.07}}, {"form": "C", "S": {"neighbours_A": {"Sc": [2.59, 2.83], "Al": [2.69, 2.73, 2.84, 2.89, 3.0, 3.04, 3.09, 3.14, 3.22]}, "next_atom_beyond_those_A": 3.81, "Voronoi_volume_A3": 18.4, "from_the_nearest_Sc_site_A": 2.58, "Bader_charge_e": -1.48}, "antisites": ["Al on Sc, 4.1 Å from the empty site", "S on Al, 2.9 Å from the empty site"], "element_of_the_empty_site": "Sc", "emptiest_Sc_site_before_it_was_emptied": {"neighbours_A": {"Al": [2.89, 2.89, 2.89, 2.89, 2.89, 2.89, 2.89, 2.89, 2.89, 2.89, 2.89, 2.89]}, "next_atom_beyond_those_A": 4.09, "Voronoi_volume_A3": 17.1}, "nearest_atom_to_that_site_now_A": 0.04, "S_to_that_A": 3.2, "host_atoms_well_off_their_sites": 1, "over_the_lowest_form_eV": {"r²SCAN": 0.64}}, {"form": "D", "S": {"neighbours_A": {"Al": [2.29, 2.36, 2.36], "Sc": [2.39]}, "next_atom_beyond_those_A": 3.01, "Voronoi_volume_A3": 17.4, "from_the_nearest_Sc_site_A": 1.16, "Bader_charge_e": -1.89}, "antisites": ["Al on Sc, 5.8 Å from the empty site", "Sc on Al, 2.9 Å from the empty site"], "atoms_between_sites": ["S"], "element_of_the_empty_site": "Sc", "emptiest_Sc_site_before_it_was_emptied": {"neighbours_A": {"Al": [2.89, 2.89, 2.89, 2.89, 2.89, 2.89, 2.89, 2.89, 2.89, 2.89, 2.89, 2.89]}, "next_atom_beyond_those_A": 4.09, "Voronoi_volume_A3": 17.1}, "nearest_atom_to_that_site_now_A": 2.78, "S_to_that_A": 2.95, "host_atoms_well_off_their_sites": 2, "over_the_lowest_form_eV": {"r²SCAN": 2.14}}], "main_hops": [{"hop": 1, "between_forms": ["D", "C"], "atoms_that_move_A": [["Sc", 2.97], ["S", 2.23]], "S_at_the_top": {"neighbours_A": {"Al": [2.35, 2.35, 2.6], "Sc": [2.47]}, "next_atom_beyond_those_A": 3.01, "Voronoi_volume_A3": 17.1, "Bader_charge_e": -1.78}, "top_over_its_two_ends_eV": {"r²SCAN": [0.78, 2.28]}, "top_over_the_lowest_form_eV": {"r²SCAN": 2.92}}], "lowest_route_in_any_direction": {"hops_in_a_repeat": 21, "repeat_A": 4.09, "highest_hop": 1, "migration_barrier_eV": {"r²SCAN": 2.92, "PBEsol": 2.63, "RPBE": 2.46}}}], "at_the_boundary": [{"defect": "S in place of Sc, with one Sc vacancy", "searched": {"PET-MAD": {"starts": 138, "forms": 260, "paths": 779}, "r²SCAN": {"forms": 34, "paths": 25, "further_tops_looked_at": 34}}, "forms": [{"form": "A", "S": {"height_A": 0.36, "neighbours_A": {"Al": [2.54, 2.82, 2.94, 2.96, 3.1, 3.2], "Sc": [2.59, 2.69, 2.71]}, "next_atom_beyond_those_A": 3.41, "Voronoi_volume_A3": 18.9, "from_the_nearest_Sc_site_A": 2.6}, "antisites": ["S on Al, 2.8 Å from the empty site"], "atoms_between_sites": ["Al"], "element_of_the_empty_site": "Sc", "emptiest_Sc_site_before_it_was_emptied": {"height_A": 0.12, "neighbours_A": {"Al": [2.88, 2.88, 2.88, 2.88, 2.96, 2.96, 3.18, 3.18, 3.18, 3.58, 3.58], "Sc": [3.05, 3.05, 3.56]}, "next_atom_beyond_those_A": 4.13, "Voronoi_volume_A3": 19.8}, "nearest_atom_to_that_site_now_A": 0.73, "S_to_that_A": 5.12, "host_atoms_well_off_their_sites": 1, "over_the_lowest_form_eV": {"r²SCAN": 0.0}}, {"form": "B", "S": {"height_A": 0.86, "neighbours_A": {"Al": [2.44, 2.47], "Sc": [2.53, 2.79, 2.84]}, "next_atom_beyond_those_A": 3.16, "Voronoi_volume_A3": 18.8, "from_the_nearest_Sc_site_A": 0.96}, "emptiest_Sc_site_before_it_was_emptied": {"height_A": 1.96, "neighbours_A": {"Al": [2.76, 2.77, 2.78, 2.78, 2.81, 2.83, 2.83, 2.88, 2.89, 2.9, 2.98]}, "next_atom_beyond_those_A": 3.83, "Voronoi_volume_A3": 16.8}, "nearest_atom_to_that_site_now_A": 2.44, "S_to_that_A": 4.45, "over_the_lowest_form_eV": {"r²SCAN": 0.62}}, {"form": "C", "S": {"height_A": 0.44, "neighbours_A": {"Al": [2.26, 2.33, 2.44]}, "next_atom_beyond_those_A": 3.18, "Voronoi_volume_A3": 21.5, "from_the_nearest_Sc_site_A": 1.31, "Bader_charge_e": -1.7}, "emptiest_Sc_site_before_it_was_emptied": {"height_A": 0.12, "neighbours_A": {"Al": [2.88, 2.88, 2.88, 2.88, 2.96, 2.96, 3.18, 3.18, 3.18, 3.58, 3.58], "Sc": [3.05, 3.05, 3.56]}, "next_atom_beyond_those_A": 4.13, "Voronoi_volume_A3": 19.8}, "nearest_atom_to_that_site_now_A": 1.98, "S_to_that_A": 1.98, "over_the_lowest_form_eV": {"r²SCAN": 0.95}}, {"form": "D", "S": {"height_A": 0.53, "neighbours_A": {"Al": [2.61, 2.62, 2.71, 2.73, 2.89, 2.99], "Sc": [2.67, 2.73]}, "next_atom_beyond_those_A": 3.41, "Voronoi_volume_A3": 18.6, "from_the_nearest_Sc_site_A": 1.4, "Bader_charge_e": -1.61}, "emptiest_Sc_site_before_it_was_emptied": {"height_A": 0.86, "neighbours_A": {"Al": [2.82, 2.84, 2.92, 2.92, 2.93, 2.95, 2.98, 3.02, 3.08, 3.11], "Sc": [3.05]}, "next_atom_beyond_those_A": 3.48, "Voronoi_volume_A3": 19.2}, "nearest_atom_to_that_site_now_A": 2.54, "S_to_that_A": 5.92, "over_the_lowest_form_eV": {"r²SCAN": 1.04}}, {"form": "E", "S": {"height_A": 0.57, "neighbours_A": {"Al": [2.28, 2.33, 2.64, 2.83], "Sc": [2.47, 2.88]}, "next_atom_beyond_those_A": 3.26, "Voronoi_volume_A3": 19.0, "from_the_nearest_Sc_site_A": 1.43, "Bader_charge_e": -1.82}, "emptiest_Sc_site_before_it_was_emptied": {"height_A": 0.86, "neighbours_A": {"Al": [2.82, 2.84, 2.92, 2.92, 2.93, 2.95, 2.98, 3.02, 3.08, 3.11], "Sc": [3.05]}, "next_atom_beyond_those_A": 3.48, "Voronoi_volume_A3": 19.2}, "nearest_atom_to_that_site_now_A": 0.92, "S_to_that_A": 7.64, "host_atoms_well_off_their_sites": 1, "over_the_lowest_form_eV": {"r²SCAN": 1.8}}, {"form": "F", "S": {"height_A": 0.6, "neighbours_A": {"Al": [2.26, 2.35, 2.7, 2.76], "Sc": [2.45, 2.9]}, "next_atom_beyond_those_A": 3.25, "Voronoi_volume_A3": 18.9, "from_the_nearest_Sc_site_A": 1.46, "Bader_charge_e": -1.79}, "emptiest_Sc_site_before_it_was_emptied": {"height_A": 0.86, "neighbours_A": {"Al": [2.82, 2.84, 2.92, 2.92, 2.93, 2.95, 2.98, 3.02, 3.08, 3.11], "Sc": [3.05]}, "next_atom_beyond_those_A": 3.48, "Voronoi_volume_A3": 19.2}, "nearest_atom_to_that_site_now_A": 2.64, "S_to_that_A": 7.59, "over_the_lowest_form_eV": {"r²SCAN": 1.82}}, {"form": "G", "S": {"height_A": 0.98, "neighbours_A": {"Al": [2.27, 2.35, 2.42, 2.48, 2.87], "Sc": [2.76]}, "next_atom_beyond_those_A": 3.48, "Voronoi_volume_A3": 16.8, "from_the_nearest_Sc_site_A": 2.79}, "emptiest_Sc_site_before_it_was_emptied": {"height_A": 0.86, "neighbours_A": {"Al": [2.82, 2.84, 2.92, 2.92, 2.93, 2.95, 2.98, 3.02, 3.08, 3.11], "Sc": [3.05]}, "next_atom_beyond_those_A": 3.48, "Voronoi_volume_A3": 19.2}, "nearest_atom_to_that_site_now_A": 2.71, "S_to_that_A": 3.1, "over_the_lowest_form_eV": {"r²SCAN": 2.38}}], "main_hops": [{"hop": 1, "between_forms": ["G", "D"], "atoms_that_move_A": [["S", 3.64], ["Al", 0.93]], "S_at_the_top": {"height_A": 0.72, "neighbours_A": {"Al": [2.2, 2.28, 2.32]}, "next_atom_beyond_those_A": 3.1, "Voronoi_volume_A3": 19.6}, "top_over_its_two_ends_eV": {"r²SCAN": [0.23, 1.57]}, "top_over_the_lowest_form_eV": {"r²SCAN": 2.61}}, {"hop": 2, "between_forms": ["E", "F"], "atoms_that_move_A": [["Al", 2.87]], "Al_at_the_top": {"height_A": 0.57, "neighbours_A": {"Al": [2.58, 2.69, 2.71, 2.89, 3.05]}, "next_atom_beyond_those_A": 3.48, "Voronoi_volume_A3": 24.7, "Bader_charge_e": -0.19}, "top_over_its_two_ends_eV": {"r²SCAN": [0.87, 0.85]}, "top_over_the_lowest_form_eV": {"r²SCAN": 2.67}}, {"hop": 3, "between_forms": ["C", "B"], "atoms_that_move_A": [["Sc", 3.97], ["S", 2.23]], "S_at_the_top": {"height_A": 0.37, "neighbours_A": {"Al": [2.29, 2.37], "Sc": [2.58]}, "next_atom_beyond_those_A": 2.91, "Voronoi_volume_A3": 22.4}, "top_over_its_two_ends_eV": {"r²SCAN": [2.39, 2.73]}, "top_over_the_lowest_form_eV": {"r²SCAN": 3.34}}], "lowest_route_along_[1-10]": {"hops_in_a_repeat": 47, "repeat_A": {"[1-10]": 11.56, "[11-1]": 0.0}, "highest_hop": 2, "migration_barrier_eV": {"r²SCAN": 2.67, "PBEsol": 2.92, "RPBE": 2.4}}, "lowest_route_along_[11-1]": {"hops_in_a_repeat": 18, "repeat_A": {"[1-10]": 0.0, "[11-1]": 7.08}, "highest_hop": 3, "migration_barrier_eV": {"r²SCAN": 3.34, "PBEsol": 3.52, "RPBE": 3.01}}}], "result": {"in the perfect crystal": {"migration_barrier_eV": {"r²SCAN": 2.92, "PBEsol": 2.63, "RPBE": 2.46}}, "along [1-10]": {"migration_barrier_eV": {"r²SCAN": 2.67, "PBEsol": 2.92, "RPBE": 2.4}}, "along [11-1]": {"migration_barrier_eV": {"r²SCAN": 3.34, "PBEsol": 3.52, "RPBE": 3.01}}, "segregation_energy_eV_negative_if_bound": {"r²SCAN": -2.67, "PBEsol": -2.66, "RPBE": -2.26}, "easiest_top_over_the_lowest_state_in_the_perfect_crystal_eV": {"r²SCAN": 0.0, "PBEsol": 0.27, "RPBE": 0.14}, "easiest_direction_less_the_perfect_crystal_eV": {"r²SCAN": -0.25, "PBEsol": 0.29, "RPBE": -0.06}, "agreement": "The methods disagree on the sign. In r²SCAN and RPBE the migration barrier is lower along the boundary. In PBEsol the migration barrier is higher along the boundary. They span 0.54 eV, or 186% of the largest.", "with_the_segregation_energy_counted": {"about": "That difference plus the segregation energy is the change in the activation energy of the flux that this defect carries, while it's dilute and in equilibrium with the perfect crystal. A strongly bound one soon fills its sites, and then gains less. Another defect may carry more.", "easiest_direction_less_the_perfect_crystal_eV": {"r²SCAN": -2.92, "PBEsol": -2.36, "RPBE": -2.32}, "agreement": "The methods agree on the sign. In r²SCAN, PBEsol and RPBE that flux has a lower activation energy along the boundary. They span 0.60 eV, or 21% of the largest."}, "log10_rates": {"about": "The common logarithm of (kT/h) exp(−E/kT), per second, with that migration barrier as E. The prefactor is assumed, and entropies and correlation are left out, so it may be off by a few powers of ten. It's for a defect that is already there.", "at_100_C": {"easiest direction": {"r²SCAN": -23.2, "PBEsol": -26.5, "RPBE": -19.5, "spread": 7.0}, "perfect crystal": {"r²SCAN": -26.5, "PBEsol": -22.6, "RPBE": -20.3, "spread": 6.2}}, "at_400_C": {"easiest direction": {"r²SCAN": -6.8, "PBEsol": -8.7, "RPBE": -4.8, "spread": 3.9}, "perfect crystal": {"r²SCAN": -8.7, "PBEsol": -6.5, "RPBE": -5.3, "spread": 3.4}}}}, "structures": {"of": "S in place of Sc, with one Sc vacancy, at the boundary, relaxed in r²SCAN", "cell_A": [[11.5587, 7.0782, 0.0], [-11.5587, 7.0782, 0.0], [0.0, 0.0, 25.6101]], "boundary_at_z_A": 12.81, "symbols": "Al Al Al Al Al Al Al Al Al Al Al Al Al Al Al Al Al Al Al Al Al Al Al Al Al Al Al Al Al Al Sc Sc Sc Sc Sc Sc Sc Sc Sc Sc Al Al Al Al Al Al Al Al Al Al Al Al Al Al Al Al Al Al Al Al Al Al Al Al Al Al Al Al Al Al Al Al Al Al Al Al Al Al Al Al Al Al Al Al Al Al Al Al Al Al Al Al Al Al Al Al Al Al Al Al Al Al Al Al Al Al Al Al Al Al Al Al Al Al Al Al Al Al Al Al Al Al Al Al Al Al Al Al Al Al Al Al Al Al Al Al Al Al Al Al Al Al Al Al Al Al Al Al Al Al Al Al Al Al Al Al Al Al Al Al Al Al Al Al Al Al Al Al Al Al Al Al Al Al Al Al Al Al Al Al Al Al Al Al Al Al Al Al Al Al Sc Sc Sc Sc Sc Sc Sc Sc Sc Sc Sc Sc Sc Sc Sc Sc Sc Sc Sc Sc Sc Sc Sc Sc Sc Sc Sc Sc Sc Sc Sc Sc Sc Sc Sc Sc Sc Sc Sc Sc Sc Sc Sc Sc Sc Sc Sc Sc S", "lowest_form_A": [[4.39, 4.61, 0.35], [7.17, 4.61, 0.35], [1.48, 4.7, 0.42], [10.07, 4.7, 0.42], [5.78, 2.12, 0.87], [1.39, 7.02, 1.83], [10.17, 7.02, 1.83], [7.18, 6.94, 1.86], [4.37, 6.94, 1.86], [5.78, 4.84, 23.7], [0.0, 4.73, 23.75], [10.0, 0.05, 24.72], [7.21, 0.09, 24.72], [4.35, 0.09, 24.72], [1.56, 0.05, 24.72], [4.39, 11.69, 0.35], [7.17, 11.69, 0.35], [1.48, 11.78, 0.42], [10.07, 11.78, 0.42], [5.78, 9.2, 0.87], [1.39, 14.1, 1.83], [10.17, 14.1, 1.83], [7.18, 14.02, 1.86], [4.37, 14.02, 1.86], [5.78, 11.91, 23.7], [0.0, 11.81, 23.75], [10.0, 7.13, 24.72], [7.21, 7.17, 24.72], [4.35, 7.17, 24.72], [1.56, 7.13, 24.72], [0.0, 2.24, 0.12], [2.96, 2.21, 0.86], [8.6, 2.21, 0.86], [2.88, 4.8, 23.65], [8.68, 4.8, 23.65], [0.0, 9.32, 0.12], [2.96, 9.29, 0.86], [8.6, 9.29, 0.86], [2.88, 11.88, 23.65], [8.68, 11.88, 23.65], [8.66, 4.55, 2.75], [2.9, 4.55, 2.75], [1.42, 2.2, 3.42], [10.13, 2.2, 3.43], [7.22, 2.18, 3.49], [4.34, 2.18, 3.48], [0.0, 6.96, 4.37], [5.77, 6.93, 4.36], [1.45, 4.59, 5.24], [10.11, 4.58, 5.23], [7.22, 4.57, 5.23], [4.33, 4.58, 5.24], [8.67, 2.22, 6.04], [2.88, 2.22, 5.99], [4.32, 6.9, 6.88], [7.22, 6.9, 6.88], [10.11, 6.92, 6.86], [1.44, 6.92, 6.9], [-0.0, 4.57, 7.78], [5.78, 4.52, 7.78], [7.27, 2.18, 8.6], [4.33, 2.16, 8.46], [10.06, 2.22, 8.66], [1.43, 2.18, 8.44], [8.65, 6.85, 9.4], [2.88, 6.89, 9.44], [1.43, 4.65, 10.55], [10.07, 4.58, 10.34], [7.28, 4.47, 10.61], [4.36, 4.6, 10.59], [5.77, 2.14, 10.87], [-0.01, 2.24, 10.87], [1.48, 7.0, 11.97], [4.31, 6.97, 11.95], [7.21, 6.93, 11.92], [10.01, 6.96, 11.89], [7.18, 2.53, 13.0], [4.37, 2.53, 13.09], [10.15, -0.28, 11.91], [1.41, 2.51, 13.12], [5.77, 4.99, 13.63], [10.15, 0.13, 14.65], [1.4, 0.1, 14.59], [4.39, 0.19, 14.63], [7.21, 0.22, 14.61], [2.9, 2.54, 15.49], [8.63, 2.56, 15.55], [10.12, 4.91, 16.24], [1.44, 4.89, 16.28], [4.34, 4.91, 16.28], [7.21, 4.93, 16.27], [0.01, 0.13, 17.13], [5.79, 0.16, 17.14], [10.13, 2.5, 18.02], [1.45, 2.49, 18.01], [4.34, 2.51, 18.0], [7.22, 2.51, 18.01], [2.89, 4.86, 18.8], [8.68, 4.86, 18.78], [7.23, 0.16, 19.65], [4.33, 0.16, 19.64], [1.45, 0.14, 19.66], [10.12, 0.15, 19.67], [0.0, 2.48, 20.55], [5.78, 2.51, 20.54], [4.33, 4.88, 21.28], [7.23, 4.88, 21.27], [1.44, 4.86, 21.28], [10.13, 4.86, 21.28], [2.91, 0.14, 22.19], [8.66, 0.14, 22.19], [10.06, 2.39, 23.18], [1.5, 2.39, 23.18], [4.36, 2.42, 23.29], [7.2, 2.42, 23.29], [8.66, 11.64, 2.75], [2.9, 11.63, 2.75], [1.42, 9.28, 3.43], [10.13, 9.28, 3.42], [7.22, 9.26, 3.48], [4.33, 9.26, 3.48], [-0.0, 14.03, 4.35], [5.78, 14.02, 4.36], [1.44, 11.66, 5.22], [10.12, 11.68, 5.24], [7.23, 11.66, 5.24], [4.33, 11.65, 5.23], [8.67, 9.3, 5.98], [2.88, 9.29, 6.01], [4.33, 13.99, 6.86], [7.24, 14.01, 6.9], [10.11, 14.02, 6.92], [1.44, 14.0, 6.86], [-0.02, 11.64, 7.76], [5.78, 11.62, 7.76], [7.22, 9.24, 8.46], [4.33, 9.24, 8.47], [10.11, 9.25, 8.45], [1.41, 9.28, 8.51], [8.68, 14.06, 9.49], [2.91, 13.98, 9.37], [1.48, 11.72, 10.38], [10.12, 11.66, 10.42], [7.25, 11.71, 10.55], [4.38, 11.7, 10.51], [5.8, 9.28, 10.87], [-0.06, 9.35, 11.05], [1.53, 14.08, 11.88], [4.34, 14.06, 11.91], [7.26, 14.1, 11.91], [11.58, 12.02, 13.66], [7.22, 9.6, 13.12], [4.44, 9.57, 13.14], [10.14, 9.55, 13.13], [1.67, 9.45, 13.22], [5.83, 12.09, 13.61], [10.18, 7.17, 14.6], [1.4, 7.21, 14.69], [4.37, 7.26, 14.67], [7.2, 7.25, 14.64], [2.93, 9.64, 15.58], [8.69, 9.63, 15.51], [10.13, 11.98, 16.27], [1.41, 11.97, 16.18], [4.36, 12.0, 16.26], [7.24, 12.01, 16.26], [0.0, 7.23, 17.16], [5.79, 7.23, 17.15], [10.13, 9.57, 18.02], [1.44, 9.58, 18.0], [4.35, 9.58, 18.02], [7.24, 9.59, 18.02], [2.89, 11.94, 18.77], [8.68, 11.94, 18.78], [7.24, 7.23, 19.66], [4.33, 7.23, 19.66], [1.44, 7.22, 19.67], [10.13, 7.22, 19.66], [0.0, 9.56, 20.54], [5.78, 9.59, 20.55], [4.33, 11.96, 21.27], [7.23, 11.96, 21.27], [1.44, 11.93, 21.28], [10.13, 11.93, 21.28], [2.9, 7.22, 22.19], [8.66, 7.21, 22.19], [10.06, 9.47, 23.18], [1.5, 9.47, 23.18], [4.36, 9.5, 23.29], [7.2, 9.5, 23.29], [5.78, 4.55, 2.78], [0.0, 4.6, 2.78], [8.67, 6.93, 4.36], [2.88, 6.94, 4.37], [-0.01, 2.22, 5.97], [5.78, 2.2, 6.02], [2.9, 4.56, 7.82], [8.66, 4.56, 7.76], [5.77, 6.87, 9.38], [0.0, 6.94, 9.42], [2.86, 2.21, 10.8], [8.64, 4.86, 13.7], [2.89, 4.91, 13.69], [5.79, 2.58, 15.52], [0.01, 2.52, 15.55], [2.89, 0.15, 17.12], [8.68, 0.17, 17.13], [0.01, 4.86, 18.8], [5.78, 4.88, 18.8], [8.66, 2.49, 20.57], [2.9, 2.49, 20.56], [5.78, 0.14, 22.13], [0.0, 0.11, 22.2], [5.78, 11.63, 2.78], [-0.0, 11.68, 2.78], [8.68, 14.03, 4.39], [2.89, 14.02, 4.36], [-0.01, 9.29, 6.01], [5.78, 9.28, 6.0], [2.88, 11.63, 7.78], [8.66, 11.65, 7.79], [5.79, 13.96, 9.34], [0.0, 14.0, 9.37], [8.67, 9.26, 10.81], [2.91, 9.32, 10.84], [0.02, 11.88, 12.91], [8.69, 12.02, 13.67], [2.98, 11.96, 13.66], [5.81, 9.64, 15.56], [-0.04, 9.6, 15.47], [2.89, 7.23, 17.17], [8.68, 7.24, 17.14], [0.01, 11.94, 18.78], [5.79, 11.96, 18.79], [8.67, 9.57, 20.56], [2.9, 9.57, 20.56], [5.78, 7.22, 22.14], [0.0, 7.19, 22.21], [-1.42, 9.75, 13.17]], "top_of_the_easiest_route_A": [[4.39, 4.61, 0.35], [7.17, 4.61, 0.35], [1.48, 4.7, 0.42], [10.07, 4.7, 0.42], [5.78, 2.12, 0.87], [1.39, 7.02, 1.83], [10.17, 7.02, 1.83], [7.18, 6.94, 1.86], [4.37, 6.94, 1.86], [5.78, 4.84, 23.7], [0.0, 4.73, 23.75], [10.0, 0.05, 24.72], [7.21, 0.09, 24.72], [4.35, 0.09, 24.72], [1.56, 0.05, 24.72], [4.39, 11.69, 0.35], [7.17, 11.69, 0.35], [1.48, 11.78, 0.42], [10.07, 11.78, 0.42], [5.78, 9.2, 0.87], [1.39, 14.1, 1.83], [10.17, 14.1, 1.83], [7.18, 14.02, 1.86], [4.37, 14.02, 1.86], [5.78, 11.91, 23.7], [0.0, 11.81, 23.75], [10.0, 7.13, 24.72], [7.21, 7.17, 24.72], [4.35, 7.17, 24.72], [1.56, 7.13, 24.72], [0.0, 2.24, 0.12], [2.96, 2.21, 0.86], [8.6, 2.21, 0.86], [2.88, 4.8, 23.65], [8.68, 4.8, 23.65], [0.0, 9.32, 0.12], [2.96, 9.29, 0.86], [8.6, 9.29, 0.86], [2.88, 11.88, 23.65], [8.68, 11.88, 23.65], [8.66, 4.58, 2.74], [2.9, 4.57, 2.74], [1.43, 2.22, 3.4], [10.14, 2.22, 3.4], [7.23, 2.2, 3.46], [4.34, 2.2, 3.46], [0.01, 6.99, 4.34], [5.79, 6.97, 4.34], [1.45, 4.63, 5.21], [10.13, 4.62, 5.2], [7.23, 4.62, 5.2], [4.34, 4.62, 5.21], [8.69, 2.25, 5.98], [2.9, 2.26, 5.98], [4.34, 6.97, 6.84], [7.24, 6.97, 6.84], [10.13, 6.98, 6.85], [1.45, 6.98, 6.84], [0.01, 4.62, 7.73], [5.79, 4.61, 7.73], [7.24, 2.24, 8.49], [4.35, 2.24, 8.47], [10.14, 2.26, 8.48], [1.46, 2.27, 8.47], [8.69, 6.96, 9.39], [2.91, 6.96, 9.35], [1.48, 4.69, 10.27], [10.22, 4.7, 10.01], [7.19, 4.7, 10.36], [4.38, 4.69, 10.33], [5.79, 2.3, 10.91], [0.03, 2.36, 10.97], [1.57, 7.03, 11.88], [4.38, 7.06, 11.87], [7.28, 6.99, 11.92], [10.12, 7.03, 11.93], [7.14, 2.39, 13.2], [4.35, 2.26, 13.2], [10.13, 2.26, 13.3], [1.52, 2.33, 13.26], [4.28, 4.83, 13.37], [10.26, -0.06, 14.67], [1.36, 0.02, 14.65], [4.34, 0.06, 14.71], [7.16, 0.11, 14.67], [2.87, 2.52, 15.57], [8.64, 2.54, 15.56], [10.1, 4.84, 16.3], [1.43, 4.84, 16.18], [4.28, 4.88, 16.26], [7.17, 4.87, 16.32], [-0.03, 0.07, 17.18], [5.76, 0.11, 17.17], [10.09, 2.45, 18.06], [1.42, 2.44, 18.05], [4.32, 2.45, 18.05], [7.2, 2.46, 18.06], [2.86, 4.82, 18.79], [8.66, 4.81, 18.8], [7.23, 0.12, 19.67], [4.32, 0.12, 19.68], [1.42, 0.11, 19.7], [10.11, 0.1, 19.68], [-0.01, 2.45, 20.57], [5.77, 2.48, 20.56], [4.32, 4.86, 21.28], [7.22, 4.86, 21.29], [1.42, 4.83, 21.29], [10.12, 4.83, 21.3], [2.9, 0.13, 22.2], [8.65, 0.12, 22.2], [10.06, 2.38, 23.19], [1.49, 2.38, 23.19], [4.35, 2.42, 23.29], [7.19, 2.42, 23.29], [8.66, 11.65, 2.74], [2.91, 11.66, 2.74], [1.43, 9.3, 3.4], [10.14, 9.3, 3.4], [7.23, 9.28, 3.46], [4.35, 9.28, 3.46], [0.01, 14.06, 4.34], [5.79, 14.05, 4.35], [1.47, 11.7, 5.19], [10.12, 11.7, 5.22], [7.24, 11.7, 5.22], [4.35, 11.7, 5.22], [8.69, 9.34, 5.98], [2.9, 9.33, 5.97], [4.35, 14.05, 6.86], [7.24, 14.05, 6.86], [10.12, 14.05, 6.86], [1.47, 14.06, 6.85], [0.06, 11.72, 7.66], [5.8, 11.69, 7.74], [7.25, 9.32, 8.47], [4.34, 9.32, 8.45], [10.14, 9.34, 8.48], [1.46, 9.33, 8.44], [8.67, 14.07, 9.41], [2.92, 14.04, 9.38], [1.51, 11.76, 10.36], [10.08, 11.78, 10.39], [7.21, 11.76, 10.49], [4.36, 11.72, 10.42], [5.8, 9.35, 10.89], [0.08, 9.34, 10.92], [1.49, 14.05, 11.93], [4.32, 14.0, 11.92], [7.2, 14.08, 11.92], [10.01, 14.09, 11.91], [7.17, 9.54, 13.16], [4.37, 9.55, 13.17], [10.1, 9.49, 13.23], [1.44, 9.42, 13.23], [5.75, 12.02, 13.68], [10.1, 7.17, 14.66], [1.45, 7.06, 14.62], [4.32, 7.21, 14.66], [7.12, 7.21, 14.66], [2.86, 9.58, 15.55], [8.64, 9.56, 15.54], [10.14, 11.89, 16.24], [1.4, 11.91, 16.27], [4.31, 11.93, 16.29], [7.21, 11.95, 16.28], [0.0, 7.15, 17.19], [5.75, 7.19, 17.16], [10.1, 9.53, 18.05], [1.43, 9.53, 18.06], [4.32, 9.54, 18.04], [7.21, 9.54, 18.04], [2.87, 11.9, 18.81], [8.67, 11.9, 18.8], [7.22, 7.2, 19.68], [4.32, 7.2, 19.68], [1.43, 7.18, 19.69], [10.1, 7.19, 19.69], [-0.01, 9.53, 20.57], [5.77, 9.56, 20.57], [4.33, 11.93, 21.28], [7.22, 11.94, 21.28], [1.42, 11.91, 21.3], [10.12, 11.91, 21.29], [2.9, 7.2, 22.2], [8.65, 7.2, 22.2], [10.06, 9.46, 23.19], [1.49, 9.46, 23.19], [4.36, 9.49, 23.3], [7.2, 9.49, 23.3], [5.78, 4.56, 2.77], [0.0, 4.62, 2.78], [8.68, 6.97, 4.35], [2.89, 6.97, 4.34], [0.01, 2.26, 5.98], [5.79, 2.25, 5.99], [2.91, 4.62, 7.72], [8.67, 4.62, 7.69], [5.8, 6.99, 9.31], [0.01, 6.97, 9.36], [2.9, 2.3, 10.86], [0.15, 4.83, 12.95], [8.52, 4.87, 13.72], [5.75, 2.51, 15.61], [-0.01, 2.43, 15.61], [2.86, 0.09, 17.2], [8.68, 0.11, 17.14], [-0.02, 4.81, 18.8], [5.75, 4.84, 18.82], [8.65, 2.47, 20.59], [2.88, 2.47, 20.58], [5.78, 0.13, 22.15], [-0.01, 0.1, 22.23], [5.79, 11.64, 2.77], [0.01, 11.7, 2.76], [8.68, 14.05, 4.36], [2.9, 14.05, 4.35], [0.01, 9.34, 5.97], [5.8, 9.33, 5.99], [2.93, 11.7, 7.72], [8.68, 11.7, 7.77], [5.78, 14.04, 9.35], [0.05, 14.11, 9.35], [8.69, 9.37, 10.85], [2.89, 9.33, 10.84], [-2.84, 9.45, 10.9], [8.61, 11.95, 13.66], [2.86, 11.93, 13.67], [5.76, 9.6, 15.59], [-0.01, 9.5, 15.65], [2.86, 7.2, 17.19], [8.64, 7.19, 17.17], [-0.01, 11.89, 18.82], [5.77, 11.92, 18.81], [8.65, 9.55, 20.58], [2.88, 9.54, 20.58], [5.77, 7.21, 22.15], [-0.01, 7.17, 22.22], [10.39, 4.33, 12.24]]}, "notes_on_the_results": {"doubts": ["For S in place of Sc, with one Sc vacancy, at the boundary: its lowest form has an atom on another element's site, and might come apart. Such forms weren't sought systematically, so other cells may have one that was missed. In r²SCAN, at the relaxations' settings, it lies 0.37 eV under the lowest relaxed form with none, from which its barriers would be that much lower.", "For S in place of Sc, with one Sc vacancy, at the boundary: its route along [1-10] passes a form with an atom on another element's site, and such routes weren't sought systematically.", "For S in place of Sc, with one Sc vacancy, at the boundary: its route along [11-1] passes a form with an atom on another element's site, and such routes weren't sought systematically.", "For S in place of Sc, with one Sc vacancy, in the perfect crystal: its route in any direction passes a form with an atom on another element's site, and such routes weren't sought systematically.", "In the perfect crystal a lone Sc vacancy's lowest route passes through antisites in r²SCAN. Those weren't sought systematically beside the guest, so the guest's barrier may be too high, and its values don't compare with that vacancy's."]}, "run_times": ["search for forms and paths on the learned potential PET-MAD, 2 runs (107 to 239 atoms): 25 to 20,632 s each on 16 vCPUs (AMD EPYC, Intel Xeon).", "r²SCAN relaxations of forms, paths and saddles in the DFT code, 19 runs (107 to 239 atoms): 11 to 139 s each on one H100.", "force constants on the learned potential PET-MAD, from which DFT's optimiser starts, 15 runs (107 to 239 atoms): 41 to 801 s each on 8 vCPUs (AMD EPYC, Intel Xeon).", "search for forms and paths on the learned potential PET-MAD, 18 runs (107 to 239 atoms): 3 to 6,724 s each on 8 vCPUs (AMD EPYC, Intel Xeon).", "r²SCAN single point, with a search for lower electronic states, in the DFT code, 10 runs (239 atoms): 39 to 44 s each on one H100.", "PBEsol stresses of the perfect crystal, for its lattice, in the DFT code (4 atoms): 5 s on 16 vCPUs (AMD EPYC).", "PBEsol single point, with a search for lower electronic states, in the DFT code, 4 runs (239 atoms): 24 to 28 s each on one H100.", "RPBE stresses of the perfect crystal, for its lattice, in the DFT code (4 atoms): 5 s on 16 vCPUs (AMD EPYC).", "RPBE single point, with a search for lower electronic states, in the DFT code, 4 runs (239 atoms): 24 to 27 s each on one H100.", "r²SCAN single point, with a search for lower electronic states, in the DFT code (240 atoms): 1,239 s on 16 vCPUs (AMD EPYC).", "PBEsol single point, with a search for lower electronic states, in the DFT code (240 atoms): 476 s on 16 vCPUs (AMD EPYC).", "RPBE single point, with a search for lower electronic states, in the DFT code (240 atoms): 555 s on 16 vCPUs (AMD EPYC).", "r²SCAN relaxations of forms, paths and saddles in the DFT code, 7 runs (107 atoms): 236 to 609 s each on 8 vCPUs (AMD EPYC 9755).", "r²SCAN single point, with a search for lower electronic states, in the DFT code, 6 runs (107 to 108 atoms): 149 to 464 s each on 8 vCPUs (AMD EPYC, AMD EPYC 9755, Intel Xeon).", "PBEsol single point, with a search for lower electronic states, in the DFT code, 3 runs (107 to 108 atoms): 85 to 128 s each on 8 vCPUs (AMD EPYC, AMD EPYC 9755).", "RPBE single point, with a search for lower electronic states, in the DFT code, 3 runs (107 to 108 atoms): 95 to 141 s each on 8 vCPUs (AMD EPYC, AMD EPYC 9755)."]}